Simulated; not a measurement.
{"formula": "C16H18BrNO2", "space_group": "P2_1", "property": "orbital make-up of the electronic states", "method": {"name": "r²SCAN+rVV10, with Löwdin's projections of the states", "program": "our DFT code", "known_error": "In our tests on 61 crystals, our DFT code and VASP agreed within 0.05 eV on a centre and 1 point on a share nine times in ten, but another choice of orbitals often changes a share by 10 to 60% of itself, and typically moves a centre by 0.1 eV, or by 0.3 for an early metal's d and 0.7 for a metal's p."}, "notes": ["Our DFT code projects the states on free atoms' orbitals, made orthogonal by Löwdin's method, and our own script averages over energy, so counts and shares are approximate.", "A shell's centre is the mean energy of the middle 80% of its filled states, over all its element's atoms, and its marks are the means around their 10% and 90% points. Its count includes its share of the bonds, so a formally empty shell has one too.", "What a shell has below the lowest energy that is counted, as in the 2s bands of N, O and F, is left out, so its count can be short.", "Energies are from the valence-band top, and states are counted down to −12 eV. A shell may have gaps between its marks, so its centre is a mean and needn't be a level. Weight in a distant band can pull a mark far out, and the centre too.", "The shares of the highest filled and the lowest empty state are means over any states that are degenerate with them. Those within 0.3 eV can differ, since a flatter band nearby can outweigh that state.", "The rest of the states lies in shells that aren't named, such as most elements' outer s, or in no orbital, as between the atoms.", "These states are calculated without spin–orbit coupling, which would split Br 4p.", "The remaining notes are on the crystal's structure and ground state.", "In a crystal of molecules, the gap in r²SCAN+rVV10 was typically 35 to 45% narrower than by G₀W₀ in our tests."], "values": {"filled_shells": {"C 2p": {"electrons_per_atom": 2.8, "centre_eV": -4.34, "lower_mark_eV": -8.7, "upper_mark_eV": -0.7}, "H 1s": {"electrons_per_atom": 0.7, "centre_eV": -5.36, "lower_mark_eV": -9.4, "upper_mark_eV": -2.7}, "O 2p": {"electrons_per_atom": 4.7, "centre_eV": -2.53, "lower_mark_eV": -6.6, "upper_mark_eV": -0.2}, "N 2p": {"electrons_per_atom": 4.0, "centre_eV": -7.06, "lower_mark_eV": -9.2, "upper_mark_eV": -3.3}, "Br 4p": {"electrons_per_atom": 5.0, "centre_eV": -2.1, "lower_mark_eV": -5.2, "upper_mark_eV": -0.5}}, "shares_within_0.3_eV_of_the_valence_band_top_percent": {"O 2p": 47, "C 2p": 40, "Br 4p": 10, "H 1s": 1, "the rest": 2}, "shares_within_0.3_eV_of_the_conduction_band_bottom_percent": {"C 2p": 86, "H 1s": 2, "Br 4p": 2, "O 2p": 1, "the rest": 9}, "shares_of_the_highest_filled_state_percent": {"C 2p": 45, "O 2p": 35, "Br 4p": 17, "H 1s": 1, "the rest": 2}, "shares_of_the_lowest_empty_state_percent": {"C 2p": 84, "H 1s": 4, "Br 4p": 1, "the rest": 11}}, "structure": {"cell": {"a": 8.898, "b": 5.964, "c": 13.628, "beta": 99.42}, "sites": [["C", "2a", 0.0066, 0, 0.2178], ["C", "2a", 0.046, 0.8568, 0.2981], ["C", "2a", 0.0875, 0.1981, 0.2121], ["C", "2a", 0.0925, 0.8266, 0.5412], ["C", "2a", 0.1646, 0.9114, 0.3746], ["C", "2a", 0.1902, 0.7602, 0.4641], ["C", "2a", 0.2082, 0.252, 0.2868], ["C", "2a", 0.2284, 0.5761, 0.0468], ["C", "2a", 0.2455, 0.1097, 0.3683], ["C", "2a", 0.2938, 0.3748, 0.0242], ["C", "2a", 0.3101, 0.7236, 0.1144], ["C", "2a", 0.4207, 0.252, 0.6597], ["C", "2a", 0.4418, 0.3227, 0.0686], ["C", "2a", 0.4545, 0.336, 0.7673], ["C", "2a", 0.4589, 0.6764, 0.1602], ["C", "2a", 0.4787, 0.9742, 0.8652], ["H", "2a", 0.027, 0.3297, 0.4935], ["H", "2a", 0.0175, 0.2025, 0.6976], ["H", "2a", 0.0575, 0.3103, 0.1495], ["H", "2a", 0.0876, 0.4572, 0.8402], ["H", "2a", 0.1062, 0.7063, 0.6024], ["H", "2a", 0.1253, 0.9935, 0.5702], ["H", "2a", 0.1133, 0.6186, 0.0121], ["H", "2a", 0.1627, 0.5888, 0.4392], ["H", "2a", 0.2314, 0.2562, 0.9725], ["H", "2a", 0.2737, 0.4041, 0.2825], ["H", "2a", 0.2587, 0.8798, 0.1327], ["H", "2a", 0.3347, 0.159, 0.4286], ["H", "2a", 0.3457, 0.383, 0.7889], ["H", "2a", 0.3576, 0.6188, 0.5643], ["H", "2a", 0.3928, 0.8962, 0.5511], ["H", "2a", 0.4208, 0.7044, 0.4617], ["H", "2a", 0.4949, 0.1674, 0.0514], ["H", "2a", 0.4806, 0.9917, 0.2345], ["O", "2a", 0.3231, 0.3574, 0.6006], ["O", "2a", 0.4968, 0.0877, 0.635], ["N", "2a", 0.3524, 0.7506, 0.5134], ["Br", "2a", 0.274, 0.9007, 0.8093]], "relaxed_in": "r²SCAN+rVV10", "starting_structure": "a measured one from the Crystallography Open Database"}, "ground_state": {"method": "r²SCAN+rVV10", "program": "our DFT code", "energy_above_hull_meV_per_atom": 166, "magnetic_order": "none"}, "run_times": {"this_property": ["Our DFT code, r²SCAN+rVV10 single point with density of states (76 atoms, 45 k-points, 350-point k-mesh for the density of states): 7.0 min on 16 vCPUs (Intel Xeon)."]}}